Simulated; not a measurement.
{"formula": "La2BiSb4", "space_group": "P-4m2", "property": "orbital make-up of the electronic states", "method": {"name": "r²SCAN+rVV10, with Löwdin's projections of the states", "program": "our DFT code", "known_error": "In our tests on 61 crystals, our DFT code and VASP agreed within 0.05 eV on a centre and 1 point on a share nine times in ten, but another choice of orbitals often changes a share by 10 to 60% of itself, and typically moves a centre by 0.1 eV, or by 0.3 for an early metal's d and 0.7 for a metal's p."}, "notes": ["Our DFT code projects the states on free atoms' orbitals, made orthogonal by Löwdin's method, and our own script averages over energy, so counts and shares are approximate.", "A shell's centre is the mean energy of the middle 80% of its filled states, over all its element's atoms, and its marks are the means around their 10% and 90% points. Its count includes its share of the bonds, so a formally empty shell has one too.", "Energies are from the Fermi level, and states are counted down to −12 eV, or −17 for La 5d, Bi 6s, Bi 6p, Sb 5s and Sb 5p. A shell may have gaps between its marks, so its centre is a mean and needn't be a level. Weight in a distant band can pull a mark far out, and the centre too.", "Densities of states are of both spins, and are converged to about 5%, except beside narrow peaks and in dips. Those at the Fermi level are averaged over about 0.1 eV, so beside a steep edge they take in its tail.", "The rest of the states lies in shells that aren't named, such as most elements' outer s, or in no orbital, as between the atoms. Most metals' empty p shells aren't projected on, so their neighbours' counts and shares take in part of that weight.", "The d shell of La is wide enough to take in part of the neighbours' states, so its weight in the filled states and at the Fermi level can be too high.", "The f shell of La is empty in the free atom, so its count is mixed in from other states, and its weight in the filled states and at the Fermi level depends much on the projection.", "These states are calculated without spin–orbit coupling, which would split Bi 6p and Sb 5p."], "values": {"filled_shells": {"La 5d": {"electrons_per_atom": 2.2, "centre_eV": null, "lower_mark_eV": null, "upper_mark_eV": -0.8}, "La 4f": {"electrons_per_atom": 0.2, "centre_eV": -1.68, "lower_mark_eV": -5.1, "upper_mark_eV": -0.3}, "Bi 6s": {"electrons_per_atom": 1.9, "centre_eV": -11.26, "lower_mark_eV": -12.3, "upper_mark_eV": -4.8}, "Bi 6p": {"electrons_per_atom": 2.9, "centre_eV": -3.24, "lower_mark_eV": null, "upper_mark_eV": -1.4}, "Sb 5s": {"electrons_per_atom": 1.6, "centre_eV": -9.2, "lower_mark_eV": -11.0, "upper_mark_eV": -6.1}, "Sb 5p": {"electrons_per_atom": 3.4, "centre_eV": -2.56, "lower_mark_eV": -5.3, "upper_mark_eV": -1.0}}, "states_at_the_fermi_level_per_eV_per_atom": 0.39, "mean_states_per_eV_per_atom_in_ranges_from_the_fermi_level": {"−1.5 to 0 eV": 0.45, "−0.3 to 0 eV": 0.31, "0 to 0.3 eV": 0.56, "0 to 1.5 eV": 0.61}, "shares_at_the_fermi_level_percent": {"La 5d": 33, "Sb 5p": 33, "Bi 6p": 22, "La 4f": 5, "Sb 5s": 3, "Bi 6s": 1, "the rest": 4}, "states_at_the_fermi_level_per_eV_per_atom_of_its_element": {"La 5d": 0.45, "La 4f": 0.069, "Bi 6s": 0.016, "Bi 6p": 0.58, "Sb 5s": 0.02, "Sb 5p": 0.22}}, "structure": {"cell": {"a": 4.405, "c": 11.685}, "sites": [["La", "2g", 0, 0.5, 0.2835], ["Bi", "1a", 0, 0, 0], ["Sb", "1c", 0.5, 0.5, 0.5], ["Sb", "1d", 0, 0, 0.5], ["Sb", "2g", 0, 0.5, 0.8105]], "relaxed_in": "r²SCAN+rVV10", "starting_structure": "a calculated one from the Alexandria database"}, "ground_state": {"method": "r²SCAN+rVV10", "program": "our DFT code", "energy_above_hull_meV_per_atom": 84, "magnetic_order": "none"}, "notes_on_the_results": {"notes": ["Part of La 5d lies far down, among the s bands, which pull its lower mark down to −8.4 eV, and can pull its centre too, which comes out at −2.66 eV, so neither is given as a value.", "Part of Bi 6p lies far down, among the s bands, which pull its lower mark down to −6.9 eV, so that isn't given as a value.", "Within 1.5 eV of the Fermi level the density of states, per eV and atom and averaged over about 0.1 eV, is highest (1.02) at the lower end of that range. Within 1.5 eV of the Fermi level it is lowest (0.26) at −0.45 eV."]}, "run_times": {"this_property": ["Our DFT code, r²SCAN+rVV10 single point with density of states (7 atoms, 192 k-points, 1,350-point k-mesh for the density of states): 21 s on 16 vCPUs (AMD EPYC)."]}}